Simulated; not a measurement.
{"formula": "Ba3Sn2O7", "space_group": "I4/mmm", "property": "surface energy and band edges", "of": {"face": "(0 0 1)", "termination": "O, with Ba at 0.14 Å beneath it as cut"}, "method": {"name": "r²SCAN on a slab, with HSE06 for the band edges that are marked so", "program": "dft", "known_error": "In our tests on ten faces, ionisation energies were on average 0.4 eV off in HSE06 and 0.8 in r²SCAN, and up to 1.1 and 1.7 too low (MgO), and seven faces' affinities 0.3 and 0.4 eV off on average, and up to 0.9 and 1.2; the surface energy is untested."}, "notes": ["The band edges are the crystal's own, and leave out the face's states in the gap.", "The cut breaks 11.6 Ba–O (2.65 Å) bonds per nm², for the two new faces together.", "The slab is bare and stoichiometric. A learned potential (PET-OMat) chose its cut and starting positions, from which r²SCAN relaxed it, with its middle held. A reconstruction may have been missed.", "The values leave out spin–orbit coupling.", "The remaining notes are on the crystal's structure and ground state.", "The gap in r²SCAN is typically 20 to 30% too narrow, by our tests."], "values": {"surface_energy_J_per_m2": 0.54, "ionisation_energy_eV": 4.04, "electron_affinity_eV": 1.42, "ionisation_energy_hse06_eV": 4.76, "electron_affinity_hse06_eV": 1.22, "gap_at_face_eV": 2.5, "filled_surface_states_above_valence_top_eV": 0.11, "tensile_surface_stress_averaged_over_directions_N_per_m": 1.3, "outer_atoms_move_out_from_slab_middle_A": {"O": -0.02}}, "structure": {"cell": {"a": 4.148, "c": 21.564}, "sites": [["Ba", "2a", 0, 0, 0], ["Ba", "4e", 0, 0, 0.1853], ["Sn", "4e", 0, 0, 0.4038], ["O", "2b", 0, 0, 0.5], ["O", "4e", 0, 0, 0.3084], ["O", "8g", 0, 0.5, 0.0952]], "relaxed_in": "r²SCAN", "starting_structure": "a calculated one from the Open Quantum Materials Database", "slab": {"atoms": 24, "thickness_A": 21.6, "surface_cell": {"a": 4.15, "b": 4.15, "gamma": 90.0}}}, "ground_state": {"method": "r²SCAN", "program": "dft", "energy_above_hull_meV_per_atom": 0, "magnetic_order": "none"}, "run_times": {"this_property": ["The learned potential PET-OMat, first guess at the structure, which DFT may not use (12 atoms): 10 s on 4 vCPUs (Intel Xeon).", "The learned potential PET-OMat, screening and relaxations of candidate slabs, 3 runs (at most 128 atoms): from 52 s (1 face) to 7.2 min (13 faces) on 16 vCPUs (AMD EPYC), summing to 10 min.", "r²SCAN relaxation in a fixed cell, 2 runs (16 k-points, cell with vacuum): 6 s (12 atoms, 3 steps) and 13 s (24 atoms, 2 steps) on 4 vCPUs.", "r²SCAN relaxation in a fixed cell, 7 runs (cell with vacuum): from 28 s (60 atoms, 4 k-points, 5 steps) to 5.5 min (144 atoms, 14 k-points, 7 steps) on 16 vCPUs (AMD EPYC), summing to 12 min.", "r²SCAN single point, 7 runs: from 6 s (12 atoms, 75 k-points) to 40 s (60 atoms, 3 k-points, cell with vacuum) on 4 vCPUs, summing to 1.8 min.", "r²SCAN single point, 9 runs: from 17 s (48 atoms, 6 k-points, cell with vacuum) to 4.0 min (144 atoms, 30 k-points, cell with vacuum) on 16 vCPUs (AMD EPYC), summing to 11 min.", "r²SCAN single point with band energies, 3 runs (cell with vacuum): from 12 s (24 atoms, 25 k-points, bands at 23 k-points) to 95 s (72 atoms, 8 k-points, bands at 18 k-points) on 16 vCPUs (AMD EPYC), summing to 2.8 min.", "r²SCAN single point with band energies, 2 runs (12 atoms, bands at 1 k-point): 5 s (49 k-points) and 6 s (64 k-points) on 4 vCPUs (AMD EPYC).", "HSE06 single point with band energies (12 atoms, 64 k-points, bands at 1 k-point): 21 s on 16 vCPUs (AMD EPYC).", "HSE06 single point, 3 runs (cell with vacuum): from 20 s (12 atoms, 9 k-points) to 29 min (48 atoms, 6 k-points) on 16 vCPUs (AMD EPYC), summing to 45 min.", "HSE06 single point, unfinished (96 atoms, 4 k-points, cell with vacuum): 5.0 h on 32 vCPUs (AMD EPYC).", "Together these used 182 vCPU-hours.", "These runs were for 4 cuts of its faces together."]}}